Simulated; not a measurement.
{"series": "A free film of monoclinic (P2₁/c) ZrO2 with (-111) faces, 5 layers of cations thick, at its crystal's own lattice, with n × (O replaced by NH) on each face of the cell", "what_changes": "the number n", "about": "These values are gathered from the members' own records, and the series may have further members that aren't given here. A pair of members is compared in the methods that have both. The methods disagree on it if two put it in opposite orders, each by more than any stated margin, and it's otherwise too close to tell if one is within that margin. Signs are counted likewise. A percentage is null where the mean size is within the margin. Agreement between methods doesn't show that they're right.", "quantities": [{"quantity": "the mean surface energy of its two faces, against free NH3 and H2O at 0 K, in J/m²", "methods_and_checks": ["Single points, in VASP unless another code is named, on r²SCAN+rVV10 structures that the learned potential PET-MAD searched, at 0 K with static nuclei. One-shot HSE06 is HSE06's energy and levels on r²SCAN+rVV10's orbitals, without self-consistency. It hasn't been checked against measurements. A search with twice the effort, from another seed, found a lower form, by over 0.02 J/m², in 3 of 34 films with an ending or moved ions that keep their phase. The largest gain was 0.09 J/m², or 8% of their mean surface energy. The records give the forms so found, but a film with no such start may have missed as much."], "members": [{"member": "n = 2", "r²SCAN+rVV10": 2.083, "r²SCAN": 1.883, "PBEsol": 1.734, "LDA": 1.952, "one-shot HSE06": 1.727}, {"member": "n = 4", "r²SCAN+rVV10": 2.997, "r²SCAN": 2.819, "PBEsol": 2.585, "LDA": 2.801, "one-shot HSE06": 2.604}], "agreement": {"margin": 0.02, "all methods": {"on_each_member's_sign": {"agree": 2, "disagree": 0}, "on_each_pair's_order": {"agree": 1, "disagree": 0}}, "r²SCAN against r²SCAN+rVV10": {"on_each_member's_sign": {"agree": 2, "disagree": 0}, "on_each_pair's_order": {"agree": 1, "disagree": 0}, "mean_difference": -0.189, "mean_absolute_difference_as_percent_of_the_mean_size": 7.4, "mean_absolute_difference_in_changes_between_members_as_percent_of_their_mean_size": 2.4}, "PBEsol against r²SCAN+rVV10": {"on_each_member's_sign": {"agree": 2, "disagree": 0}, "on_each_pair's_order": {"agree": 1, "disagree": 0}, "mean_difference": -0.381, "mean_absolute_difference_as_percent_of_the_mean_size": 15.0, "mean_absolute_difference_in_changes_between_members_as_percent_of_their_mean_size": 6.9}, "LDA against r²SCAN+rVV10": {"on_each_member's_sign": {"agree": 2, "disagree": 0}, "on_each_pair's_order": {"agree": 1, "disagree": 0}, "mean_difference": -0.163, "mean_absolute_difference_as_percent_of_the_mean_size": 6.4, "mean_absolute_difference_in_changes_between_members_as_percent_of_their_mean_size": 7.1}, "one-shot HSE06 against r²SCAN+rVV10": {"on_each_member's_sign": {"agree": 2, "disagree": 0}, "on_each_pair's_order": {"agree": 1, "disagree": 0}, "mean_difference": -0.374, "mean_absolute_difference_as_percent_of_the_mean_size": 14.7, "mean_absolute_difference_in_changes_between_members_as_percent_of_their_mean_size": 4.0}}}, {"quantity": "the film's energy over the compound's usual crystal, against free NH3 and H2O at 0 K, in meV per cation", "methods_and_checks": ["Single points, in VASP unless another code is named, on r²SCAN+rVV10 structures that the learned potential PET-MAD searched, at 0 K with static nuclei. One-shot HSE06 is HSE06's energy and levels on r²SCAN+rVV10's orbitals, without self-consistency. It hasn't been checked against measurements. A search with twice the effort, from another seed, found a lower form, by over 0.02 J/m², in 3 of 34 films with an ending or moved ions that keep their phase. The largest gain was 0.09 J/m², or 8% of their mean surface energy. The records give the forms so found, but a film with no such start may have missed as much."], "members": [{"member": "n = 2", "r²SCAN+rVV10": 577.1, "r²SCAN": 521.7, "PBEsol": 480.3, "LDA": 540.6, "one-shot HSE06": 478.4}, {"member": "n = 4", "r²SCAN+rVV10": 830.1, "r²SCAN": 781.0, "PBEsol": 716.1, "LDA": 775.8, "one-shot HSE06": 721.2}], "agreement": {"margin": 3.0, "all methods": {"on_each_member's_sign": {"agree": 2, "disagree": 0}, "on_each_pair's_order": {"agree": 1, "disagree": 0}}, "r²SCAN against r²SCAN+rVV10": {"on_each_member's_sign": {"agree": 2, "disagree": 0}, "on_each_pair's_order": {"agree": 1, "disagree": 0}, "mean_difference": -52.2, "mean_absolute_difference_as_percent_of_the_mean_size": 7.4, "mean_absolute_difference_in_changes_between_members_as_percent_of_their_mean_size": 2.5}, "PBEsol against r²SCAN+rVV10": {"on_each_member's_sign": {"agree": 2, "disagree": 0}, "on_each_pair's_order": {"agree": 1, "disagree": 0}, "mean_difference": -105.0, "mean_absolute_difference_as_percent_of_the_mean_size": 15.0, "mean_absolute_difference_in_changes_between_members_as_percent_of_their_mean_size": 6.8}, "LDA against r²SCAN+rVV10": {"on_each_member's_sign": {"agree": 2, "disagree": 0}, "on_each_pair's_order": {"agree": 1, "disagree": 0}, "mean_difference": -45.4, "mean_absolute_difference_as_percent_of_the_mean_size": 6.5, "mean_absolute_difference_in_changes_between_members_as_percent_of_their_mean_size": 7.0}, "one-shot HSE06 against r²SCAN+rVV10": {"on_each_member's_sign": {"agree": 2, "disagree": 0}, "on_each_pair's_order": {"agree": 1, "disagree": 0}, "mean_difference": -104.0, "mean_absolute_difference_as_percent_of_the_mean_size": 14.8, "mean_absolute_difference_in_changes_between_members_as_percent_of_their_mean_size": 4.0}}}, {"quantity": "the film's gap, in eV", "methods_and_checks": ["Single points, in VASP unless another code is named, on r²SCAN+rVV10 structures that the learned potential PET-MAD searched, at 0 K with static nuclei. One-shot HSE06 is HSE06's energy and levels on r²SCAN+rVV10's orbitals, without self-consistency. The crystals' ionisation energies in HSE06, one-shot or self-consistent, against 9 from photoemission on oxides and GaN: 7% off on average (our mark is 10%), and 3 are too large in size; the changes between them are 71% off (mark 50%), and 24 of 27 go the right way. This missed our marks. A search with twice the effort, from another seed, found a lower form, by over 0.02 J/m², in 3 of 34 films with an ending or moved ions that keep their phase. The largest gain was 0.09 J/m², or 8% of their mean surface energy. The records give the forms so found, but a film with no such start may have missed as much. With hydrogen on the faces, the levels depend on which of several nearly tied arrangements is lowest. In 33 of our first 94 watered films with several forms, those within 0.1 eV of each other differed by over 0.5 eV in the vacuum's step, and by up to 1.9 eV, or 30% of an ionisation energy. One-shot gaps are wider than self-consistent ones by 10% in TiO2, 32% in CeO2, and within 5% of them in our other compounds that had both."], "members": [{"member": "n = 2", "r²SCAN+rVV10": 3.79, "one-shot HSE06": 4.85}, {"member": "n = 4", "r²SCAN+rVV10": 3.81, "one-shot HSE06": 4.72}], "agreement": {"margin": 0.05, "one-shot HSE06 against r²SCAN+rVV10": {"on_each_member's_sign": {"agree": 2, "disagree": 0}, "on_each_pair's_order": {"agree": 0, "disagree": 0, "too_close_to_tell": 1}, "mean_difference": 0.985, "mean_absolute_difference_as_percent_of_the_mean_size": 25.9, "mean_absolute_difference_in_changes_between_members_as_percent_of_their_mean_size": null}}}, {"quantity": "the crystal's ionisation energy through the film's faces, as their mean, in eV", "methods_and_checks": ["Single points, in VASP unless another code is named, on r²SCAN+rVV10 structures that the learned potential PET-MAD searched, at 0 K with static nuclei. One-shot HSE06 is HSE06's energy and levels on r²SCAN+rVV10's orbitals, without self-consistency. The crystals' ionisation energies in HSE06, one-shot or self-consistent, against 9 from photoemission on oxides and GaN: 7% off on average (our mark is 10%), and 3 are too large in size; the changes between them are 71% off (mark 50%), and 24 of 27 go the right way. This missed our marks. A search with twice the effort, from another seed, found a lower form, by over 0.02 J/m², in 3 of 34 films with an ending or moved ions that keep their phase. The largest gain was 0.09 J/m², or 8% of their mean surface energy. The records give the forms so found, but a film with no such start may have missed as much. With hydrogen on the faces, the levels depend on which of several nearly tied arrangements is lowest. In 33 of our first 94 watered films with several forms, those within 0.1 eV of each other differed by over 0.5 eV in the vacuum's step, and by up to 1.9 eV, or 30% of an ionisation energy. One-shot gaps are wider than self-consistent ones by 10% in TiO2, 32% in CeO2, and within 5% of them in our other compounds that had both."], "members": [{"member": "n = 2", "r²SCAN+rVV10": 6.06, "one-shot HSE06": 6.79}, {"member": "n = 4", "r²SCAN+rVV10": 5.04, "one-shot HSE06": 5.77}], "agreement": {"margin": 0.05, "one-shot HSE06 against r²SCAN+rVV10": {"on_each_member's_sign": {"agree": 2, "disagree": 0}, "on_each_pair's_order": {"agree": 1, "disagree": 0}, "mean_difference": 0.73, "mean_absolute_difference_as_percent_of_the_mean_size": 13.2, "mean_absolute_difference_in_changes_between_members_as_percent_of_their_mean_size": 0.0}}}, {"quantity": "the energy of the change from the bare film, against free NH3 and H2O at 0 K, in eV for each (O replaced by NH)", "methods_and_checks": ["Single points, in VASP unless another code is named, on r²SCAN+rVV10 structures that the learned potential PET-MAD searched, at 0 K with static nuclei. One-shot HSE06 is HSE06's energy and levels on r²SCAN+rVV10's orbitals, without self-consistency. It hasn't been checked against measurements. A search with twice the effort, from another seed, found a lower form, by over 0.02 J/m², in 3 of 34 films with an ending or moved ions that keep their phase. The largest gain was 0.09 J/m², or 8% of their mean surface energy. The records give the forms so found, but a film with no such start may have missed as much."], "members": [{"member": "n = 2", "r²SCAN+rVV10": 0.998, "r²SCAN": 1.03, "PBEsol": 0.903, "LDA": 0.911, "one-shot HSE06": 0.947}, {"member": "n = 4", "r²SCAN+rVV10": 1.132, "r²SCAN": 1.163, "PBEsol": 1.041, "LDA": 1.044, "one-shot HSE06": 1.08}], "agreement": {"margin": 0.03, "all methods": {"on_each_member's_sign": {"agree": 2, "disagree": 0}, "on_each_pair's_order": {"agree": 1, "disagree": 0}}, "r²SCAN against r²SCAN+rVV10": {"on_each_member's_sign": {"agree": 2, "disagree": 0}, "on_each_pair's_order": {"agree": 1, "disagree": 0}, "mean_difference": 0.0315, "mean_absolute_difference_as_percent_of_the_mean_size": 3.0, "mean_absolute_difference_in_changes_between_members_as_percent_of_their_mean_size": 0.7}, "PBEsol against r²SCAN+rVV10": {"on_each_member's_sign": {"agree": 2, "disagree": 0}, "on_each_pair's_order": {"agree": 1, "disagree": 0}, "mean_difference": -0.093, "mean_absolute_difference_as_percent_of_the_mean_size": 8.7, "mean_absolute_difference_in_changes_between_members_as_percent_of_their_mean_size": 3.0}, "LDA against r²SCAN+rVV10": {"on_each_member's_sign": {"agree": 2, "disagree": 0}, "on_each_pair's_order": {"agree": 1, "disagree": 0}, "mean_difference": -0.0875, "mean_absolute_difference_as_percent_of_the_mean_size": 8.2, "mean_absolute_difference_in_changes_between_members_as_percent_of_their_mean_size": 0.7}, "one-shot HSE06 against r²SCAN+rVV10": {"on_each_member's_sign": {"agree": 2, "disagree": 0}, "on_each_pair's_order": {"agree": 1, "disagree": 0}, "mean_difference": -0.0515, "mean_absolute_difference_as_percent_of_the_mean_size": 4.8, "mean_absolute_difference_in_changes_between_members_as_percent_of_their_mean_size": 0.7}}}, {"quantity": "the mean surface stress, in N/m", "methods_and_checks": ["Single points, in VASP unless another code is named, on r²SCAN+rVV10 structures that the learned potential PET-MAD searched, at 0 K with static nuclei. One-shot HSE06 is HSE06's energy and levels on r²SCAN+rVV10's orbitals, without self-consistency. It hasn't been checked against measurements. A search with twice the effort, from another seed, found a lower form, by over 0.02 J/m², in 3 of 34 films with an ending or moved ions that keep their phase. The largest gain was 0.09 J/m², or 8% of their mean surface energy. The records give the forms so found, but a film with no such start may have missed as much."], "members": [{"member": "n = 2", "r²SCAN+rVV10": 2.67}, {"member": "n = 4", "r²SCAN+rVV10": 1.56}]}]}